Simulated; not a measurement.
{"formula": "HPOF2", "space_group": "Pbca", "property": "effective masses", "method": {"name": "r²SCAN+rVV10 without spin–orbit coupling or phonons, as the bare bands' conductivity masses, averaged over each edge's carriers at 300 K", "program": "The DFT code and BoltzTraP2 26.3.1"}, "notes": ["A carrier's mass is the harmonic mean over directions.", "The distance to the next band is the least at one k-point, among the states within 0.1 eV of the edge.", "Values are capped at 50 mₑ. A heavier mass is only rough, and the interpolation's noise can make it far too light.", "Coordinates of k are in the reciprocal axes of the conventional cell.", "The remaining notes are on the crystal's structure and ground state.", "In a crystal of molecules, the gap in r²SCAN+rVV10 was typically 35 to 45% narrower than by G₀W₀ in our tests."], "caution": "Some of these results are doubtful; see the notes after them.", "structure": {"cell": {"a": 5.882, "b": 6.232, "c": 14.02}, "sites": [["H", "8c", 0.0764, 0.1529, 0.1837], ["P", "8c", 0.0587, 0.6864, 0.8536], ["O", "8c", 0.2281, 0.5812, 0.7936], ["F", "8c", 0.1108, 0.026, 0.601], ["F", "8c", 0.1582, 0.7155, 0.4461]], "relaxed_in": "r²SCAN+rVV10", "starting_structure": "a calculated one from the Materials Project"}, "values": {"electron_mass_mₑ": 1.3, "electron_masses_by_direction_mₑ": {"along b": 1.1, "along a": 1.3, "along c": 1.7}, "electron_density_of_states_mass_mₑ": 1.8, "effective_density_of_conduction_states_at_300_K_per_cm3": 6.1e+19, "conduction_bottom_at": "near k = (0, 0.07, 0)", "distance_to_the_next_conduction_band_eV": 0.0, "hole_mass_mₑ": 14, "hole_masses_by_direction_mₑ": {"along b": 8.0, "along a": 11, "along c": "over 50"}, "hole_density_of_states_mass_mₑ": 24, "effective_density_of_valence_states_at_300_K_per_cm3": 3e+21, "valence_top_at": "near k = (0.27, 0.16, 0.07)", "distance_to_the_next_valence_band_eV": 0.0}, "ground_state": {"method": "r²SCAN+rVV10", "program": "dft", "energy_above_hull_meV_per_atom": 26, "magnetic_order": "none"}, "notes_on_the_results": {"notes": ["The valence band comes within 0.02 eV of its top at a point near k = (0, 0.07, 0) too.", "Holes, whose edge lies at a point near k = (0.27, 0.16, 0.07): 7.96 mₑ along b, 11.3 along a and 220 along c, with a harmonic mean of 13.7. Their band comes within 0.02 eV of that edge at a point near k = (0, 0.07, 0), where the gap counts as direct. Their density-of-states mass, with all bands and valleys, is 24.4 mₑ. At the edge's own wavevector, the next band lies 0.01 eV lower. Among the states within 0.1 eV of the edge, that vertical distance falls to zero."], "on_the_method": {"known_error": "We have no test on crystals of molecules or on bands as narrow as its holes', whose masses depend strongly on the functional, and whose real carriers often hop as small polarons."}}, "run_times": {"this_property": ["r²SCAN+rVV10 single point with band energies, 6 runs (40 atoms, 18 k-points): from 6 s (bands at 27 k-points) to 45 s (bands at 320 k-points) on 16 vCPUs (AMD EPYC), summing to 2.9 min.", "r²SCAN+rVV10 single point with band energies (40 atoms, 18 k-points, bands at 2 k-points): 12 s on 4 vCPUs (AMD EPYC).", "BoltzTraP2, band interpolation and Boltzmann transport (40 atoms, 18 bands, 508 irreducible k-points): 10 s on 4 vCPUs (AMD EPYC).", "Together these used 47 vCPU-minutes."]}}